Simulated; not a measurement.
{"formula": "Ni3S2", "space_group": "R32", "property": "sound speeds, the Debye temperature, and rough estimates of the thermal conductivity", "method": {"name": "Christoffel's equation for sound, starting from the crystal as relaxed in vdW-DF-cx", "program": "VASP 6.6.1", "run_in": "vdW-DF-cx", "by_quantity": ["Debye temperature, longitudinal speed of sound, transverse speed of sound: vdW-DF-cx, from the elastic constants"], "in_general": "The elastic constants, from strained cells in the ground state's own method, give the speeds and the Debye temperature. Cahill's model gives the conductivity of a glass, and Slack's formula a rough one for the crystal, with no scattering calculated and the anharmonicity guessed from Poisson's ratio. In our test on 51 measured crystals, with r²SCAN's elastic constants, Slack's was typically off by a factor of 2.6, either way. The ground state's own program gives the stresses. Our own scripts fit the elastic constants to them, and apply the published formulas."}, "structure": {"cell": {"a": 5.667, "c": 7.01}, "sites": [["Ni", "9d", 0.7454, 0, 0], ["S", "6c", 0, 0, 0.2489]], "relaxed_in": "vdW-DF-cx", "starting_structure": "a measured one from the Crystallography Open Database"}, "values": {"longitudinal_sound_speed_of_a_polycrystal_in_km/s": 6.04, "shear_sound_speed_of_a_polycrystal_in_km/s": 3.13, "Debye_mean_of_the_sound_speeds_in_km/s": 3.49, "highest_sound_speed_in_any_direction_in_km/s": 6.24, "lowest_sound_speed_in_any_direction_in_km/s": 2.81, "acoustic_impedance_of_a_polycrystal_in_MRayl": 37.1, "Debye_temperature_from_the_elastic_constants_in_K": 441, "least_lattice_thermal_conductivity_at_300_K_by_Cahill's_model_in_W/(m_K)": 1.06, "lattice_thermal_conductivity_at_300_K_by_Slack's_formula_in_W/(m_K)": null}, "notes_on_the_results": {"notes": ["Sound, from the elastic constants by VASP's vdW-DF-cx: in a polycrystal 6.04 km/s lengthwise and 3.13 in shear, from a bulk modulus of 144 GPa, a shear modulus of 60.0 GPa and a density of 6.14 g/cm³. Its acoustic impedance is 37.1 MRayl.", "The three waves' speeds in km/s are 6.22, 3.16 and 2.81 along a; 6.24, 3.04 and 3.04 along c. Over all directions they range from 2.81 to 6.24.", "Debye temperature: 441 K, from a mean speed of 3.49 km/s, which is over the single crystal's directions and weights the slowest waves most.", "Cahill's model gives 1.06 W/(m K) at 300 K for the conductivity that its lattice would have as a glass, which is roughly the least that it could have.", "In vdW-DF-cx it is a metal, whose electrons carry and scatter heat, so Slack's estimate is left out."]}, "run_times": {"this_calculation": ["The learned potential PET-OMat, finite-difference Hessian to precondition DFT's relaxation, 4 runs (5 atoms): 8 to 12 s each on 4 vCPUs (Intel Xeon), summing to 38 s.", "VASP, vdW-DF-cx relaxation in a fixed cell for the elastic constants, 4 runs (5 atoms, 17×17×17 k-mesh, 3 steps): 25 to 34 min each on 16 vCPUs, summing to 1.9 h.", "Together these used 31 vCPU-hours."]}}